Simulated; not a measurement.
{"formula": "RaCoO3", "space_group": "P6_3/mmc", "property": "effective masses", "method": {"name": "r²SCAN+U without spin–orbit coupling or phonons, as the bare bands' conductivity masses, averaged over each edge's carriers at 300 K", "program": "The DFT code and BoltzTraP2 26.3.1", "known_error": "We have no test on magnets or on bands as narrow as its electrons', whose masses depend strongly on the functional and the U, and whose real carriers often hop as small polarons."}, "notes": ["A carrier's mass is the harmonic mean over directions.", "The distance to the next band is the least at one k-point, among the states within 0.1 eV of the edge.", "The masses are averaged over magnetic domains.", "Spin–orbit coupling on its heavy atoms can change the masses markedly.", "The moments are held in their order, which a real crystal may have lost at 300 K. Another order, even of nearly the same energy, can halve or double a heavy mass.", "Values are capped at 50 mₑ. A heavier mass is only rough, and the interpolation's noise can make it far too light.", "These masses can depend strongly on the U, and with the same U two codes differed by a quarter in one of our tests. Real carriers in such a crystal may hop as small polarons, which are left out.", "The remaining notes are on the crystal's structure and ground state.", "One compound that might be among its lowest competing phases, Ra₈Co₇O₂₁ (structure by analogy, space group Fdd2, with 72 atoms in its primitive cell), went uncalculated, so the energy above the hull may be too low.", "Nearly all the compounds of Ra from which the hull is built are copies of like elements' compounds, so a missing competing phase is likelier than usual.", "In our tests on oxides, the gap in r²SCAN with a U missed measured ones by 0.5 eV on average, and was about as often too wide as too narrow.", "r²SCAN+U can choose the wrong magnetic order, or give one to a crystal that really has none."], "caution": "Some of these results are doubtful; see the notes after them.", "structure": {"cell": {"a": 5.816, "c": 4.787}, "sites": [["Ra", "2c", "1/3", "2/3", 0.25], ["Co", "2a", 0, 0, 0], ["O", "6h", 0.856, 0.712, 0.25]], "relaxed_in": "r²SCAN+U (U = 2.3 eV on Co)", "starting_structure": "a guess, made by putting other elements into another crystal's structure, with its cell estimated from like compounds, by learned potentials and a fit to DFT's volumes"}, "values": {"electron_mass_mₑ": 27, "electron_masses_by_direction_mₑ": {"in the ab plane": "over 50", "along c": 11}, "electron_density_of_states_mass_mₑ": 21, "effective_density_of_conduction_states_at_300_K_per_cm3": 2.4e+21, "distance_to_the_next_conduction_band_of_its_spin_eV": 0.0, "hole_mass_mₑ": 2.2, "hole_masses_by_direction_mₑ": {"in the ab plane": 1.9, "along c": 3.5}, "hole_density_of_states_mass_mₑ": 2.7, "effective_density_of_valence_states_at_300_K_per_cm3": 1.1e+20, "distance_to_the_next_valence_band_of_its_spin_eV": 0.25}, "ground_state": {"method": "r²SCAN+U", "program": "dft", "energy_above_hull_meV_per_atom": 0, "magnetic_order": "antiferromagnetic", "kind_of_order_is_decided_in_this_method": false}, "notes_on_the_results": {"notes": ["Electrons: 100 mₑ in the ab plane and 10.8 along c, with a harmonic mean of 26.6. Their density-of-states mass, with all bands and valleys, is 20.7 mₑ. At the edge's own wavevector, the next band of its spin lies 0.03 eV higher. Among the states within 0.1 eV of the edge, that vertical distance falls to zero.", "The gap of these bands, 1.35 eV, is well under HSE06's, 2.69, but HSE06 can overstate the gaps of such compounds, so either may be the nearer.", "The magnetic cell is twice as large as the crystal's primitive cell. That folds the bands, so the next band can be the same one, brought from another wavevector.", "The remaining notes are on the crystal's structure and ground state.", "The magnetic order is undecided, since the lowest states are too close to rank with confidence.", "The gap depends on the order: in r²SCAN+U and on the same k-points, another state, with a net moment of 1.0 μB per formula unit, has a gap that is 0.07 eV narrower."]}, "run_times": {"this_property": ["r²SCAN+U single point with band energies, 6 runs (20 atoms, 128 k-points, spin-polarised): from 37 s (bands at 1 k-point) to 2.6 min (bands at 320 k-points) on 16 vCPUs (Intel Xeon), summing to 9.2 min.", "BoltzTraP2, band interpolation and Boltzmann transport (20 atoms, 12 bands, 404 irreducible k-points): 4 s on 4 vCPUs (AMD EPYC).", "Together these used 2.5 vCPU-hours."]}}